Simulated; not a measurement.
{"formula": "MnCu2Zn", "space_group": "Fm-3m", "property": "plasma frequency and Fermi velocity", "method": {"name": "r²SCAN", "program": "The DFT code and BoltzTraP2 26.3.1", "known_error": "In our tests on 28 metals, its plasma frequencies missed the measured ones by 13% in the median and were mostly too high, most of all in the magnets Fe and FeSn, at 1.7 and 2.6 times the measured."}, "notes": ["BoltzTraP2 interpolated the bands from 145 irreducible k-points. The sums over the Fermi surface are at 300 K, without spin–orbit coupling. The plasma frequency is Drude's, unscreened. All electrons are taken to have one mean free path λ, which isn't calculated. Correlations that make electrons heavier are left out.", "These are the figures of the magnetic order that is given, and can change much with that order.", "The remaining notes are on the crystal's structure and ground state.", "r²SCAN can give a metal moments that are too large, or that the real one lacks, and can choose the wrong order."], "values": {"plasma_frequency_eV": 7.76, "rms_fermi_velocity_1e5_m_per_s": 8.58, "resistivity_times_mean_free_path_1e-16_ohm_m2": 7.8, "spin_polarisation_of_current_percent": 49}, "structure": {"cell": {"a": 5.889}, "sites": [["Mn", "4a", 0, 0, 0], ["Cu", "8c", 0.25, 0.25, 0.25], ["Zn", "4b", 0.5, 0.5, 0.5]], "relaxed_in": "r²SCAN", "starting_structure": "a calculated one from the Alexandria database"}, "ground_state": {"method": "r²SCAN", "program": "dft", "energy_above_hull_meV_per_atom": 27, "magnetic_order": "ferromagnetic"}, "notes_on_the_results": {"notes": ["The mean plasma frequency is 6.69 eV for the majority spin and 3.94 eV for the minority spin, which add in squares. In these sums the two spins have 0.14 and 0.26 states per eV and atom, with root-mean-square velocities of 12.4 and 5.42 × 10⁵ m/s. With one relaxation time, the current's spin polarisation is 49%, in favour of the majority spin."]}, "run_times": {"this_property": ["r²SCAN single point with band energies, 3 runs (4 atoms, 16×16×16 k-mesh, spin-polarised): from 13 s (bands at 56 k-points) to 19 s (bands at 320 k-points) on 4 vCPUs (AMD EPYC), summing to 47 s.", "BoltzTraP2, band interpolation and Boltzmann transport, 2 runs (4 atoms, 7 bands): 14 s (145 irreducible k-points) and 15 s (56 irreducible k-points) on 4 vCPUs (Intel Xeon).", "Together these used 5.1 vCPU-minutes."]}}